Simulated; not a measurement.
{"formula": "NpAm2O6", "space_group": "P-3m1", "property": "relaxed structure and formation energy", "method": {"name": "r²SCAN+U (U = 1 eV on Np)", "program": "dft", "known_error": "On 18 oxides and halides of Np and Pu in our tests, each left out of the fit of its elements' energies, it missed measured formation enthalpies by 0.04 eV per atom on average, but, partly against estimated enthalpies, it put some halides 0.05 to 0.27 too low."}, "notes": ["DFT took every step of the relaxation. No distortion of lower symmetry was looked for, except any that an order of spins or orbitals brings, so the crystal may be unstable against one.", "The values with spin–orbit coupling rest on a further run, with no atom moved and the spins started along c. All the others leave it out.", "The hull is built from a list of measured and predicted phases of these elements, in the same method. Most of those were relaxed by a learned potential and then loosely by DFT, which in a few left the potential's cell as it was.", "The energies of the metals with a U, and of O₂, F₂ and Cl₂, each have a shift that is fitted to measured formation enthalpies.", "The density takes Am's mass number as 243.", "The states at the Fermi level are averaged over about 0.1 eV.", "A label such as O1 counts that element's sites, in the structure's order.", "The formation energy is relative to Np's fitted energy, distorted double hcp Am (antiferromagnetic in r²SCAN, unlike the real metal) and O₂'s fitted energy.", "Nearly all the compounds of Am from which the hull is built are copies of like elements' compounds, so a missing competing phase is likelier than usual.", "A partly filled 5f shell has several states in r²SCAN, and a calculation can end in one that is up to 0.1 eV per atom above the lowest, with another gap and another ranking of the magnetic orders. In our tests against measurement, r²SCAN bound trivalent americium too weakly, by about 0.8 eV for each Am atom, and tetravalent by 0.4. So it can make americium divalent where it really isn't.", "The moments on neptunium and americium are the spins alone, without the orbital moment, which opposes the spin and is usually as large or larger. The real moments on neptunium and americium, and their order, may be quite different, or they may vanish.", "The formation energy isn't corrected for spin–orbit coupling.", "r²SCAN+U can choose the wrong magnetic order, or give one to a crystal that really has none."], "caution": "Some of these results are doubtful; see the notes after them.", "structure": {"cell": {"a": 3.815, "c": 9.355}, "sites": [["Np", "1a", 0, 0, 0], ["Am", "2d", "1/3", "2/3", 0.3343], ["O", "2c", 0, 0, 0.2478], ["O", "2d", "1/3", "2/3", 0.08], ["O", "2d", "1/3", "2/3", 0.5829]], "relaxed_in": "r²SCAN+U (U = 1 eV on Np)", "before_relaxation": {"source": "a guess, made by putting other elements into another crystal's structure, with its cell estimated from like compounds, by learned potentials and a fit to DFT's volumes", "space_group": "P-3m1", "cell": {"a": 3.799, "c": 9.287}, "sites": [["Np", "1a", 0, 0, 0], ["Am", "2d", "1/3", "2/3", 0.3335], ["O", "2c", 0, 0, 0.2488], ["O", "2d", "1/3", "2/3", 0.0812], ["O", "2d", "1/3", "2/3", 0.5828]]}}, "values": {"formation_energy_eV_per_atom": -3.348, "energy_above_hull_meV_per_atom": 7, "band_gap_eV": 0.0, "states_at_fermi_level_per_eV_per_atom": 0.58, "unenhanced_sommerfeld_coefficient_mJ_per_K2_per_mol_of_atoms": 1.36, "density_g_per_cm3": 11.53, "volume_Å3_per_atom": 13.1, "magnetic_order": "ferromagnetic", "kind_of_order_is_decided_in_this_method": true, "net_moment_μB_per_formula_unit": 13.0, "band_gap_with_spin_orbit_eV": 0.0, "states_at_fermi_level_with_spin_orbit_per_eV_per_atom": 0.67, "dimensions_of_bonding": 3, "is_polar": false, "nearest_neighbours_Å": {"Np–O": 2.32, "Am–O": 2.33}, "neighbours": {"Np": "8 O (2 at 2.32 and 6 at 2.33 Å) [NpO₈ cube]", "Am": "8 O (4 at 2.33, 3 at 2.35 and 1 at 2.38 Å) [AmO₈ cube]", "O1": "1 Np at 2.32 Å and 3 Am at 2.35 Å", "O2": "3 Np at 2.33 Å and 1 Am at 2.38 Å", "O3": "4 Am at 2.33 Å"}, "shortest_distances_of_other_pairs_Å": {"Am–Am": 3.8, "Np–Np": 3.82, "Np–Am": 3.83}, "lowest_mixture_of_other_formulas": [{"formula": "NpAmO4", "space_group": "Fdd2", "share_of_atoms": 0.667, "formation_energy_eV_per_atom": -3.437, "structure_is_by_analogy": true}, {"formula": "AmO2", "space_group": "Fm-3m", "share_of_atoms": 0.333, "formation_energy_eV_per_atom": -3.191}], "energy_above_that_mixture_meV_per_atom": 7}, "notes_on_the_results": {"notes": ["Through its 8 O, Np shares edges with 6 Np and 6 Am. Through its 8 O, Am shares edges with 3 Np and 9 Am.", "Another structure of this formula, one built by analogy in space group Immm, lies 4 meV per atom above the crystal, which counts as a tie, and has nearly the same volume.", "The relaxed crystal is itself among the listed phases, one built by analogy with a form of Ce₂ThO₆.", "Neptunium and americium have no stable isotopes, so this crystal is radioactive.", "Occupations of the f shells' natural orbitals, out of 1 for each spin, with U = 1 eV on Np: Np, majority 0.99, 0.91 × 2, 0.15, 0.11, 0.10 × 2 and minority 0.15, 0.07, 0.06 × 2, 0.04 × 2, 0.03. These 5f orbitals are found without spin–orbit coupling, which would mix them, so the real states are combinations of them.", "The electrons with a U may settle in several states, and this is the lowest that a search found in this cell.", "r²SCAN puts the filled 5f levels of americium too high and the empty ones too low, which can close a gap, and then makes its magnetic order unreliable. Such salts are usually insulators, so the real crystal may well have a gap."]}, "run_times": {"relaxation_and_ground_state": ["r²SCAN+U single point, 12 runs (spin-polarised): from 31 s (9 atoms, 144 k-points, light settings) to 3.7 min (18 atoms, 36 k-points) on 4 vCPUs (Intel Xeon), summing to 12 min.", "r²SCAN+U single point, 8 runs (spin-polarised): from 28 s (18 atoms, 72 k-points, light settings) to 4.7 min (36 atoms, 240 k-points) on 16 vCPUs, summing to 11 min.", "r²SCAN+U search for the lowest filling of the orbitals, 3 runs (spin-polarised, light settings): from 28 s (9 atoms, 36 k-points) to 3.0 min (18 atoms, 16 k-points) on 4 vCPUs (Intel Xeon), summing to 4.5 min.", "r²SCAN+U relaxation, 4 runs (spin-polarised): from 43 s (9 atoms, 400 k-points, 6 steps) to 17 min (36 atoms, 90 k-points, 15 steps) on 16 vCPUs (AMD EPYC), summing to 21 min.", "r²SCAN+U single point with band energies, 4 runs (9 atoms, 882 k-points, spin-polarised): from 37 s (bands at 75 k-points) to 54 s (bands at 57 k-points) on 16 vCPUs, summing to 3.0 min.", "r²SCAN+U single point with density of states (9 atoms, 144 k-points, 1,152-point k-mesh for the density of states, spin-polarised): 16 s on 16 vCPUs (AMD EPYC).", "r²SCAN+U+SOC single point with density of states (9 atoms, 144 k-points, 1,152-point k-mesh for the density of states): 68 s on 16 vCPUs (AMD EPYC).", "Together these used 11 vCPU-hours."]}}